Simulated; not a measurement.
{"formula": "CuGaTeS", "space_group": "Cc", "property": "point defect", "of": {"defect": "Mg on Ga's site"}, "method": {"name": "r²SCAN supercell at one k-point, searched from several starting structures in PBEsol, corrected for its size, and set against HSE06's band edges", "program": "VASP 6.6.1, with our DFT code for the band edges and the permittivity, and pydefect 0.10.1 for the correction", "known_error": "Twenty-four acceptors' levels were 0.26 eV from measured ones on average, and mostly too deep; formation energies were 0.5 eV off for Schottky and Frenkel pairs, nearly all in halides, and a like calculation of neutral oxygen vacancies was 0.8 eV off."}, "notes": ["Charges from +1 to −1 were calculated, in a supercell of 48 atoms whose images lie 10.6 Å apart. There, at one mean-value k-point, away from Γ, VASP relaxed eight defect structures with PBEsol, and then, with r²SCAN, the best at each charge that the defect held. A relaxation stops, often at its first step in the second functional, once it is predicted to gain under 4 meV more in the first or 8 meV in the second, and that gain is counted. One that runs out of steps may have up to 50 meV left. The size correction (after Kumagai and Oba) uses a static permittivity of 11.8 to 12.9 by axis.", "Only the nearest neighbours are listed, so longer bonds may be left out.", "The remaining notes are on the crystal's structure and ground state.", "r²SCAN puts Cu's and Ag's filled d levels too high, so such a compound's gap is typically 0.6 to 1.1 eV too narrow, and can close."], "caution": "Some of these results are doubtful; see the notes after them.", "values": {"host_band_gap_eV": 1.62, "stable_charges": [0, -1], "transition_levels": [{"charges": "0/-1", "above_valence_band_eV": 0.04, "below_conduction_band_eV": 1.59, "kind": "shallow acceptor"}], "formation_energy_with_fermi_level_at_valence_band_top_eV": {"0": 1.06, "-1": 1.1}, "formation_energy_with_fermi_level_in_mid_gap_eV": 0.29, "growth_for_these_energies": {"favours_the_defect": "most", "chemical_potentials_from_elements_at_0_K_eV": {"Mg": -2.44, "Ga": -1.0}, "in_equilibrium_with": ["the phases into which the crystal would decompose, in its place", "solid CuGaS₂ from the Materials Project", "solid CuGaTe₂ from the Materials Project", "solid MgS from the Materials Project", "solid Cu₂GaTe₃ from Alexandria"]}}, "structure": {"cell": {"a": 8.021, "b": 8.025, "c": 6.854, "beta": 124.91}, "sites": [["Cu", "4a", 0, 0.1517, 0], ["Ga", "4a", 0.0433, 0.3916, 0.4996], ["Te", "4a", 0.1456, 0.1189, 0.7502], ["S", "4a", 0.1524, 0.3752, 0.2495]], "relaxed_in": "r²SCAN", "starting_structure": "a calculated one from the Open Quantum Materials Database"}, "ground_state": {"method": "r²SCAN", "program": "our DFT code", "energy_above_hull_meV_per_atom": 40, "magnetic_order": "none"}, "notes_on_the_results": {"notes": ["Aligned by the mean electrostatic potential, HSE06's valence-band top lies 0.53 eV below r²SCAN's, and its conduction-band bottom 0.17 eV above r²SCAN's, whose gap is 0.92 eV with the supercell's settings. These values leave out spin–orbit coupling, which narrows the ground state's gap by 0.03 eV. Unless it is said below, a deep level stays put while those edges move, so its depth changes by that edge's shift.", "The level (0/−1) is shallow: no deeper state of its hole was found by a search that began in PBEsol, and a hydrogen-like model with a calculated band mass of 0.41 free-electron masses binds it by roughly 0.038 eV.", "At a charge of −1, it has 2 S at 2.40 Å and 2 Te at 2.75 Å, where Ga had 2 S at 2.34 Å and 2 Te at 2.61 Å.", "These energies put the crystal 40 meV per atom above its competing phases of other formulas, so it is taken as level with them, which narrows the chemical potentials' range or fixes them.", "With the Fermi level less than 0.52 eV below the conduction-band bottom its energy is below zero, so it would form until it had pushed the Fermi level back."]}, "run_times": {"this_property": ["Our DFT code, r²SCAN single point (8 atoms, 60 k-points): 13 s on 4 vCPUs (AMD EPYC).", "Our DFT code, HSE06 single point with band energies (8 atoms, 80 k-points, bands at 4 k-points): 2.7 min on 16 vCPUs (AMD EPYC).", "Our DFT code, r²SCAN single point with band energies (8 atoms, 5×5×5 k-mesh, bands at 4 k-points): 18 s on 4 vCPUs (AMD EPYC).", "Our DFT code, r²SCAN DFPT Γ-point phonons, permittivity and Born charges with their ground state (8 atoms, 128 k-points, further k-points of its own for the field's response): 3.0 min on 16 vCPUs (AMD EPYC).", "pydefect, finite-size charge corrections, 7 runs: 2 to 3 s each on 4 vCPUs (AMD EPYC), summing to 17 s.", "Its runs, timed or not, include those on the perfect crystal, and any on an element, but not those behind its hull of competing phases."]}}